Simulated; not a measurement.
{"formula": "Bi2O3", "space_group": "P2_1/c", "property": "pair of antisites", "of": {"defect": "Bi and O on each other's sites", "charge": 0}, "method": {"name": "r²SCAN supercell, relaxed in a fixed cell", "program": "dft", "known_error": "It wasn't checked against measurement; in seven tests a larger cell changed it by up to 0.34 eV, and may change it by more where the two atoms aren't neighbours or leave their sites."}, "notes": ["Only the neutral defect was calculated, though in a crystal with a gap a charged one may cost less.", "An element's sites are numbered in the order in which the structure lists them.", "The values leave out spin–orbit coupling.", "The remaining notes are on the crystal's structure and ground state.", "With spin–orbit coupling a gap in r²SCAN is usually too narrow, so it needn't be nearer the real one than the gap without."], "structure": {"cell": {"a": 5.87, "b": 8.222, "c": 7.514, "beta": 112.94}, "sites": [["Bi", "4e", 0.0239, 0.1821, 0.3623], ["Bi", "4e", 0.4589, 0.5419, 0.723], ["O", "4e", 0.232, 0.5288, 0.9911], ["O", "4e", 0.2652, 0.5478, 0.3731], ["O", "4e", 0.277, 0.1963, 0.2084]], "relaxed_in": "r²SCAN", "starting_structure": "a measured one from the Crystallography Open Database"}, "values": {"energy_to_exchange_two_nearby_atoms_eV": null}, "ground_state": {"method": "r²SCAN", "program": "dft", "energy_above_hull_meV_per_atom": 0, "magnetic_order": "none"}, "notes_on_the_results": {"notes": ["Its energy isn't settled. It moves atoms over 5.0 Å away by up to 1.1 Å, so the whole supercell is changing its structure. In a supercell of 60 atoms that repeats every 10.1 Å, the calculation gave 5.94 eV for the exchange of Bi1–O2 (3.79 Å). A lone swap's energy in this crystal may be very different, so nothing here counts as a value. A learned potential (PET-OMat) gave DFT its first guess.", "The remaining notes are on the crystal's structure and ground state.", "Without spin–orbit coupling, a wide gap in r²SCAN of an oxide of Bi is typically within about 10% of the measured edge of absorption."]}, "run_times": {"this_property": ["The learned potential PET-OMat, relaxations of a supercell with an antisite pair, 2 runs (60 atoms): 33 s (7 defect positions) and 2.3 min (8 defect positions) on 16 vCPUs.", "r²SCAN relaxation in a fixed cell, 9 runs (60 atoms, 8 k-points): from 6.3 min (25 steps) to 31 min (52 steps) on 16 vCPUs, summing to 1.8 h.", "r²SCAN single point, 17 runs (60 atoms): from 57 s to 2.7 min (both of those: 8 k-points, spin-polarised) on 16 vCPUs, summing to 34 min.", "r²SCAN single point, 2 runs (20 atoms): 6 s (24 k-points) and 14 s (81 k-points) on 4 vCPUs (AMD EPYC).", "Together these used 39 vCPU-hours.", "Its runs, timed or not, include those on the perfect crystal."]}}